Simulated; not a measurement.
{"formula": "MoPt", "space_group": "Pmma", "property": "the formation energy and the cohesive energy", "method": {"name": "the RPA on formation and cohesion, starting from the crystal as relaxed in r²SCAN", "program": "VASP 6.6.1", "as_run": ["VASP calculated the energy by the RPA, with exact exchange, on r²SCAN's orbitals, for the structure that r²SCAN relaxed, and moved no atom."], "by_quantity": ["formation energy, cohesive energy: RPA"], "in_general": "Exact exchange plus correlation in the random-phase approximation (RPA), on r²SCAN's orbitals, for the relaxed crystal, its elements and most free atoms, without vibrations. It takes metals and magnets. In our tests it missed 41 measured formation enthalpies by 0.05 eV per atom on average, and r²SCAN by 0.07. Twelve light insulators' cohesive energies were 0.1 to 0.4 eV per atom below the measurements in Goldzak et al. (2022). VASP gives the exchange and correlation energies. In a second check, our DFT code repeats them for the crystal and most elements, but no free atom. Our own scripts combine and extrapolate runs with several cutoffs, k-meshes, boxes and frozen cores.", "caveats": ["The error is judged from the changes with the k-mesh and from tests against a second program. The cohesive energy's error also has an allowance for the free atoms, which is largest, and partly a guess, for an open d shell. Both errors leave out the RPA's own error.", "The RPA's orbitals, r²SCAN's and not PBEsol's, were chosen here partly because they matched measured energies and volumes slightly better, in tests that may have included this crystal."]}, "notes": ["VASP calculated the energy by the RPA, with exact exchange, on r²SCAN's orbitals, for the structure that r²SCAN relaxed, and moved no atom.", "The error is judged from the changes with the k-mesh and from tests against a second program. The cohesive energy's error also has an allowance for the free atoms, which is largest, and partly a guess, for an open d shell. Both errors leave out the RPA's own error. Between two forms of one formula the elements cancel, which usually leaves an error of 0.01 to 0.025 eV per atom. The calculations went as far as 96 k-points for MoPt, with reduced cutoffs on the finest mesh."], "structure": {"cell": {"a": 4.476, "b": 2.729, "c": 4.952}, "sites": [["Mo", "2e", 0.25, 0, 0.1623], ["Pt", "2f", 0.25, 0.5, 0.6632]], "relaxed_in": "r²SCAN", "starting_structure": "a calculated one from the Materials Project"}, "values": {"formation_energy_by_the_RPA_in_eV_per_atom": -0.39, "cohesive_energy_by_the_RPA_in_eV_per_atom": 6.35}, "notes_on_the_results": {"notes": ["Formation energy by the RPA: −0.39 ± 0.03 eV per atom, from bcc Mo (space group Im-3m) and fcc Pt (space group Fm-3m), whose energies were found beforehand. Solid Mo and Pt are as r²SCAN+rVV10 relaxed them.", "r²SCAN itself gives a formation energy of −0.348 eV per atom.", "Cohesive energy by the RPA: 6.35 ± 0.15 eV per atom, from free atoms, without zero-point motion. For comparison, it gives 6.34 for bcc Mo and 5.6 ± 0.3 for fcc Pt, in eV per atom.", "r²SCAN itself gives a cohesive energy of 6.00 eV per atom. On the same structure as the RPA, exact exchange alone gives −0.3 eV per atom, so that without correlation the crystal wouldn't be bound. All of these leave out spin–orbit coupling, which lowers a free atom of Pt, whose shell is open. That alone would make a measured cohesive energy lower, by up to about 0.27 eV per atom."], "on_the_method": {"uncertainty_of_the_calculation": {"formation energy": "0.03 eV per atom", "cohesive energy": "0.15 eV per atom"}}}, "run_times": {"this_calculation": ["Choice of k-meshes: 1 s on 4 vCPUs (AMD EPYC).", "VASP, r²SCAN ground state (4 atoms, 3,456 k-points): 4.6 min on 16 vCPUs (Intel Xeon).", "VASP, RPA@r²SCAN total energy with its ground state (4 atoms, 16 k-points, 460 eV cutoff, all bands, 307 eV response cutoff): 21 min on 16 vCPUs (AMD EPYC).", "VASP, RPA@r²SCAN total energy at reduced cutoffs with its ground state, 2 runs (4 atoms, 380 eV cutoff, bands to 220 eV, 150 eV response cutoff): 2.5 min (16 k-points) and 5.3 min (45 k-points) on 16 vCPUs (AMD EPYC).", "VASP, RPA@r²SCAN total energy at reduced cutoffs with its ground state (4 atoms, 96 k-points, 380 eV cutoff, bands to 220 eV, 150 eV response cutoff): 17 min on 32 vCPUs (AMD EPYC).", "Together these used 18 vCPU-hours."]}}